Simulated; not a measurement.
{"formula": "C24H20Cl2N4", "space_group": "P-1", "property": "electric field gradients and quadrupole couplings", "method": {"name": "r²SCAN+rVV10", "program": "dft", "known_error": "In our tests on 74 crystals, 83 quadrupole couplings of various elements lay typically 10% from the measured ones, and within 25% four times in five, though small ones can be far off."}, "notes": ["The gradients are for atoms at rest. Vzz is the tensor's principal value of largest size. A coupling is the size of eQVzz/h, for the isotope's tabulated quadrupole moment Q (Stone, IAEA, INDC(NDS)-0833, 2021). A site's number counts its element's sites in the structure's order.", "Our tests had no ²H, and no ¹⁴N in a molecule. Where water or a CH₃, NH₃ or NH₄ group turns, a measured coupling is an average, and can be far smaller.", "The remaining notes are on the crystal's structure and ground state.", "In a crystal of molecules, the gap in r²SCAN+rVV10 was typically 35 to 45% narrower than by G₀W₀ in our tests."], "caution": "Some of these results are doubtful; see the notes after them.", "values": {"sites": {"C1": {"Vzz_1e21_V_per_m2": 1.91, "asymmetry": 0.51}, "C2": {"Vzz_1e21_V_per_m2": -2.85, "asymmetry": 0.32}, "C3": {"Vzz_1e21_V_per_m2": 4.0, "asymmetry": 0.09}, "C4": {"Vzz_1e21_V_per_m2": 0.66, "asymmetry": 0.92}, "C5": {"Vzz_1e21_V_per_m2": 3.04, "asymmetry": 0.07}, "C6": {"Vzz_1e21_V_per_m2": 2.77, "asymmetry": 0.08}, "C7": {"Vzz_1e21_V_per_m2": 2.95, "asymmetry": 0.27}, "C8": {"Vzz_1e21_V_per_m2": -2.45, "asymmetry": 0.94}, "C9": {"Vzz_1e21_V_per_m2": 2.87, "asymmetry": 0.35}, "C10": {"Vzz_1e21_V_per_m2": 2.19, "asymmetry": 0.31}, "C11": {"Vzz_1e21_V_per_m2": 2.76, "asymmetry": 0.24}, "C12": {"Vzz_1e21_V_per_m2": 2.66, "asymmetry": 0.32}, "H1": {"Vzz_1e21_V_per_m2": 2.83, "asymmetry": 0.04, "isotope": "2H", "quadrupole_coupling_size_MHz": 0.196, "highest_NQR_line_MHz": 0.149}, "H2": {"Vzz_1e21_V_per_m2": 2.78, "asymmetry": 0.03, "isotope": "2H", "quadrupole_coupling_size_MHz": 0.192, "highest_NQR_line_MHz": 0.145}, "H3": {"Vzz_1e21_V_per_m2": 2.9, "asymmetry": 0.07, "isotope": "2H", "quadrupole_coupling_size_MHz": 0.2, "highest_NQR_line_MHz": 0.154}, "H4": {"Vzz_1e21_V_per_m2": 2.71, "asymmetry": 0.02, "isotope": "2H", "quadrupole_coupling_size_MHz": 0.188, "highest_NQR_line_MHz": 0.142}, "H5": {"Vzz_1e21_V_per_m2": 2.81, "asymmetry": 0.02, "isotope": "2H", "quadrupole_coupling_size_MHz": 0.194, "highest_NQR_line_MHz": 0.147}, "H6": {"Vzz_1e21_V_per_m2": 2.61, "asymmetry": 0.05, "isotope": "2H", "quadrupole_coupling_size_MHz": 0.18, "highest_NQR_line_MHz": 0.137}, "H7": {"Vzz_1e21_V_per_m2": 2.59, "asymmetry": 0.07, "isotope": "2H", "quadrupole_coupling_size_MHz": 0.179, "highest_NQR_line_MHz": 0.137}, "H8": {"Vzz_1e21_V_per_m2": 2.64, "asymmetry": 0.06, "isotope": "2H", "quadrupole_coupling_size_MHz": 0.183, "highest_NQR_line_MHz": 0.14}, "H9": {"Vzz_1e21_V_per_m2": 2.76, "asymmetry": 0.08, "isotope": "2H", "quadrupole_coupling_size_MHz": 0.191, "highest_NQR_line_MHz": 0.147}, "H10": {"Vzz_1e21_V_per_m2": 2.91, "asymmetry": 0.06, "isotope": "2H", "quadrupole_coupling_size_MHz": 0.201, "highest_NQR_line_MHz": 0.154}, "N1": {"Vzz_1e21_V_per_m2": -8.94, "asymmetry": 0.08, "isotope": "14N", "quadrupole_coupling_size_MHz": 4.42, "highest_NQR_line_MHz": 3.41}, "N2": {"Vzz_1e21_V_per_m2": -9.46, "asymmetry": 0.32, "isotope": "14N", "quadrupole_coupling_size_MHz": 4.67, "highest_NQR_line_MHz": 3.88}, "Cl": {"Vzz_1e21_V_per_m2": 33.7, "asymmetry": 0.2, "Vzz_axis": "towards a neighbouring C", "isotope": "35Cl", "quadrupole_coupling_size_MHz": 66.6, "highest_NQR_line_MHz": 33.5}}}, "structure": {"cell": {"a": 4.2, "b": 7.043, "c": 16.862, "alpha": 84.42, "beta": 85.28, "gamma": 76.84}, "sites": [["C", "2i", 0.0316, 0.2781, 0.329], ["C", "2i", 0.0251, 0.8941, 0.6995], ["C", "2i", 0.1156, 0.5471, 0.7107], ["C", "2i", 0.1913, 0.8113, 0.0725], ["C", "2i", 0.23, 0.2725, 0.3969], ["C", "2i", 0.3021, 0.5444, 0.7763], ["C", "2i", 0.3409, 0.4421, 0.0933], ["C", "2i", 0.3302, 0.728, 0.8004], ["C", "2i", 0.3628, 0.6259, 0.1168], ["C", "2i", 0.446, 0.4062, 0.4953], ["C", "2i", 0.4583, 0.3696, 0.8187], ["C", "2i", 0.489, 0.2694, 0.1333], ["H", "2i", -0.0106, 0.2161, 0.9653], ["H", "2i", 0.083, 0.4112, 0.691], ["H", "2i", 0.1977, 0.4388, 0.0429], ["H", "2i", 0.0673, 0.9181, 0.1142], ["H", "2i", 0.3649, 0.8774, 0.0334], ["H", "2i", 0.2887, 0.3748, 0.5479], ["H", "2i", 0.3519, 0.127, 0.4222], ["H", "2i", 0.3399, 0.7168, 0.5072], ["H", "2i", 0.4355, 0.2312, 0.7989], ["H", "2i", 0.4651, 0.1292, 0.116], ["N", "2i", 0.1919, 0.9006, 0.7604], ["N", "2i", 0.2575, 0.4282, 0.4255], ["Cl", "2i", 0.1306, 0.88, 0.3516]], "relaxed_in": "r²SCAN+rVV10", "starting_structure": "a measured one from the Crystallography Open Database"}, "ground_state": {"method": "r²SCAN+rVV10", "program": "dft", "energy_above_hull_meV_per_atom": 251, "magnetic_order": "none"}, "notes_on_the_results": {"notes": ["By Löwdin's projections, Cl's p orbital along the axis of Vzz holds 1.27 electrons, and the two across it 1.92 each on average. These counts move charge from anions to cations, so they compare only between sites with like neighbours, and to about 0.03 electron. In our tests such counts followed large changes of a gradient, but not always those of about 10%.", "Where the asymmetry is near 1, Vzz's sign and axis say little.", "The remaining notes are on the crystal's structure and ground state.", "Its volume ends 8% smaller than in the measured structure from which it began. The calculation leaves out thermal and zero-point expansion."]}, "run_times": {"this_property": ["r²SCAN+rVV10 single point with electric field gradients (50 atoms, 84 k-points): 23 s on 16 vCPUs (AMD EPYC).", "r²SCAN+rVV10 single point (50 atoms, 84 k-points): 29 s on 16 vCPUs (AMD EPYC).", "Together these used 14 vCPU-minutes."]}}